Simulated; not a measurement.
{"formula": "CH5FO4PSc", "space_group": "P2_12_12_1", "property": "phonon spectrum", "method": {"name": "harmonic phonons by finite displacements in r²SCAN+rVV10", "program": "The DFT code for the forces and phonopy 4.13 for the interpolation, with our own scripts for the force constants and sums", "known_error": "In our tests of r²SCAN on insulators without moments, the highest optical frequency at Γ, without any longitudinal shift, was typically 1.3% from the measured one (91 crystals) and the entropy at 298 K 1.2% (62), with nine in ten within about 6 and 4%, but one soft polar mode was 30% too low."}, "notes": ["The force constants are from frozen waves at 8 distinct wavevectors, on a superlattice that is at least 14 Å across.", "The LO–TO splitting is from Born charges and ε∞ found by perturbation theory with r²SCAN.", "The optical frequencies at Γ are without the shift of the longitudinal modes.", "The sums over the modes are given whether or not the crystal survives to each temperature, and leave out anharmonicity and thermal expansion.", "An instability between the calculated wavevectors could be missed, as could a weak one to a uniform strain.", "The Debye temperature is that of a Debye spectrum with the same mean frequency, and can lie far from the usual one, which rests on the sound waves.", "The dispersion's lines are in the reciprocal axes of the conventional cell, and run from Γ up to the wave that doubles the primitive cell. A point with * is interpolated, which is least sure for the lowest branches, and can make a real mode imaginary. At ζ = 0 the longitudinal modes have their shift for that direction. Only the lowest and the highest modes are listed, and … stands for the rest.", "Wavevectors q are in the reciprocal axes of the conventional cell.", "The remaining notes are on the crystal's structure and ground state.", "The gap in r²SCAN+rVV10 is typically 20 to 30% too narrow, by our tests."], "values": {"has_imaginary_modes": false, "highest_frequency_cm-1": 3665, "optical_frequencies_at_gamma_cm-1": [62, 70, 83, 85, 91, 100, 100, 106, 107, 115, 117, 122, 124, 126, 127, 137, 141, 146, 148, 152, 158, 170, 171, 173, 176, 178, 181, 184, 191, 193, 198, 199, 206, 210, 216, 218, 242, 257, 257, 266, 268, 281, 285, 286, 288, 290, 292, 301, 309, 312, 321, 325, 328, 331, 336, 347, 372, 381, 388, 400, 411, 412, 413, 432, 446, 459, 467, 468, 472, 483, 485, 486, 487, 499, 501, 507, 512, 522, 524, 533, 534, 541, 546, 555, 561, 645, 647, 660, 666, 680, 687, 687, 692, 785, 792, 795, 804, 889, 890, 895, 896, 902, 903, 906, 909, 1005, 1007, 1020, 1022, 1022, 1030, 1038, 1054, 1068, 1099, 1108, 1149, 1322, 1323, 1328, 1329, 1436, 1437, 1447, 1448, 1449, 1449, 1463, 1465, 1645, 1647, 1651, 1653, 3031, 3032, 3032, 3032, 3122, 3122, 3122, 3122, 3129, 3129, 3130, 3130, 3361, 3362, 3376, 3378, 3648, 3648, 3652, 3653], "highest_longitudinal_frequency_at_gamma_cm-1": 3665, "frequencies_at_zone_boundary_cm-1": {"q = (1/2, 0, 0)": [49, 49, 61, 61, 75, 75, 85, 85, 101, 101, 108, 108, 116, 116, 129, 129, 134, 134, 144, 144, 153, 153, 154, 154, 160, 160, 175, 175, 181, 181, 189, 189, 197, 197, 206, 206, 227, 227, 248, 248, 267, 267, 273, 273, 280, 280, 293, 293, 304, 304, 314, 314, 319, 319, 333, 333, 347, 347, 354, 354, 370, 370, 383, 383, 402, 402, 411, 411, 463, 463, 473, 473, 486, 486, 498, 498, 514, 514, 518, 518, 524, 524, 542, 542, 554, 554, 563, 563, 646, 646, 661, 661, 680, 680, 695, 695, 788, 788, 800, 800, 892, 892, 892, 892, 903, 903, 906, 906, 1013, 1013, 1017, 1017, 1036, 1036, 1060, 1060, 1101, 1101, 1131, 1131, 1325, 1325, 1326, 1326, 1439, 1439, 1440, 1440, 1458, 1458, 1460, 1460, 1646, 1646, 1650, 1650, 3031, 3031, 3032, 3032, 3122, 3122, 3122, 3122, 3129, 3129, 3129, 3129, 3363, 3363, 3387, 3387, 3650, 3650, 3661, 3661], "q = (0, 0, 1/2)": [50, 50, 67, 67, 76, 76, 87, 87, 92, 92, 109, 109, 112, 112, 124, 124, 135, 135, 146, 146, 150, 150, 151, 151, 162, 162, 171, 171, 172, 172, 179, 179, 188, 188, 201, 201, 232, 232, 239, 239, 258, 258, 273, 273, 275, 275, 283, 283, 289, 289, 308, 308, 313, 313, 327, 327, 336, 336, 365, 365, 388, 388, 400, 400, 423, 423, 450, 450, 464, 464, 471, 471, 483, 483, 488, 488, 503, 503, 518, 518, 529, 529, 530, 530, 549, 549, 556, 556, 654, 654, 662, 662, 682, 682, 692, 692, 788, 788, 802, 802, 889, 889, 896, 896, 903, 903, 908, 908, 1007, 1007, 1023, 1023, 1026, 1026, 1043, 1043, 1094, 1094, 1152, 1152, 1323, 1323, 1329, 1329, 1437, 1437, 1447, 1447, 1449, 1449, 1464, 1464, 1646, 1646, 1654, 1654, 3031, 3031, 3032, 3032, 3122, 3122, 3122, 3122, 3129, 3129, 3130, 3130, 3368, 3368, 3375, 3375, 3648, 3648, 3653, 3653], "q = (0, 1/2, 1/2)": [53, 53, 54, 54, 77, 77, 85, 85, 98, 98, 102, 102, 108, 108, 126, 126, 134, 134, 135, 135, 155, 155, 158, 158, 169, 169, 174, 174, 179, 179, 180, 180, 191, 191, 197, 197, 213, 213, 230, 230, 265, 265, 267, 267, 284, 284, 290, 290, 299, 299, 309, 309, 310, 310, 325, 325, 336, 336, 358, 358, 384, 384, 408, 408, 413, 413, 436, 436, 466, 466, 472, 472, 482, 482, 497, 497, 500, 500, 513, 513, 529, 529, 534, 534, 545, 545, 559, 559, 653, 653, 665, 665, 685, 685, 690, 690, 790, 790, 800, 800, 890, 890, 895, 895, 902, 902, 908, 908, 1016, 1016, 1017, 1017, 1027, 1027, 1046, 1046, 1112, 1112, 1124, 1124, 1323, 1323, 1330, 1330, 1436, 1436, 1447, 1447, 1449, 1449, 1464, 1464, 1649, 1649, 1651, 1651, 3032, 3032, 3032, 3032, 3122, 3122, 3122, 3122, 3129, 3129, 3130, 3130, 3368, 3368, 3373, 3373, 3650, 3650, 3651, 3651], "q = (0, 1/2, 0)": [53, 53, 70, 70, 79, 79, 88, 88, 95, 95, 104, 104, 116, 116, 121, 121, 134, 134, 136, 136, 148, 148, 155, 155, 166, 166, 170, 170, 172, 172, 183, 183, 188, 188, 195, 195, 230, 230, 238, 238, 261, 261, 269, 269, 280, 280, 287, 287, 292, 292, 306, 306, 318, 318, 329, 329, 330, 330, 365, 365, 380, 380, 402, 402, 429, 429, 441, 441, 462, 462, 474, 474, 482, 482, 496, 496, 502, 502, 516, 516, 527, 527, 535, 535, 538, 538, 565, 565, 647, 647, 670, 670, 688, 688, 688, 688, 790, 790, 800, 800, 890, 890, 895, 895, 902, 902, 908, 908, 1013, 1013, 1021, 1021, 1034, 1034, 1048, 1048, 1086, 1086, 1140, 1140, 1323, 1323, 1330, 1330, 1436, 1436, 1447, 1447, 1449, 1449, 1464, 1464, 1648, 1648, 1652, 1652, 3031, 3031, 3032, 3032, 3122, 3122, 3122, 3122, 3129, 3129, 3130, 3130, 3362, 3362, 3379, 3379, 3650, 3650, 3651, 3651], "q = (1/2, 0, 1/2)": [54, 54, 75, 75, 80, 80, 90, 90, 99, 99, 106, 106, 114, 114, 130, 130, 133, 133, 140, 140, 148, 148, 159, 159, 170, 170, 176, 176, 184, 184, 191, 191, 198, 198, 200, 200, 217, 217, 227, 227, 271, 271, 273, 273, 291, 291, 292, 292, 304, 304, 306, 306, 326, 326, 336, 336, 346, 346, 349, 349, 373, 373, 388, 388, 404, 404, 405, 405, 465, 465, 473, 473, 487, 487, 506, 506, 514, 514, 516, 516, 531, 531, 532, 532, 551, 551, 562, 562, 654, 654, 656, 656, 681, 681, 693, 693, 790, 790, 798, 798, 892, 892, 892, 892, 905, 905, 906, 906, 1016, 1016, 1017, 1017, 1038, 1038, 1043, 1043, 1093, 1093, 1145, 1145, 1325, 1325, 1326, 1326, 1440, 1440, 1440, 1440, 1459, 1459, 1459, 1459, 1646, 1646, 1650, 1650, 3032, 3032, 3032, 3032, 3122, 3122, 3122, 3122, 3129, 3129, 3129, 3129, 3370, 3370, 3376, 3376, 3650, 3650, 3659, 3659], "q = (1/2, 1/2, 0)": [63, 63, 64, 64, 81, 81, 87, 87, 94, 94, 112, 112, 112, 112, 123, 123, 141, 141, 142, 142, 148, 148, 164, 164, 173, 173, 174, 174, 185, 185, 186, 186, 187, 187, 201, 201, 214, 214, 236, 236, 275, 275, 275, 275, 285, 285, 299, 299, 303, 303, 309, 309, 325, 325, 331, 331, 348, 348, 349, 349, 377, 377, 382, 382, 402, 402, 404, 404, 465, 465, 470, 470, 491, 491, 495, 495, 510, 510, 512, 512, 533, 533, 534, 534, 563, 563, 564, 564, 646, 646, 665, 665, 682, 682, 692, 692, 791, 791, 798, 798, 892, 892, 892, 892, 904, 904, 906, 906, 1010, 1010, 1013, 1013, 1049, 1049, 1051, 1051, 1086, 1086, 1142, 1142, 1326, 1326, 1326, 1326, 1439, 1439, 1440, 1440, 1458, 1458, 1459, 1459, 1647, 1647, 1649, 1649, 3032, 3032, 3032, 3032, 3122, 3122, 3122, 3122, 3129, 3129, 3129, 3129, 3363, 3363, 3384, 3384, 3654, 3654, 3655, 3655], "q = (1/2, 1/2, 1/2)": [65, 65, 65, 65, 78, 78, 78, 78, 105, 105, 105, 105, 124, 124, 124, 124, 136, 136, 136, 136, 157, 157, 157, 157, 170, 170, 170, 170, 180, 180, 180, 180, 196, 196, 196, 196, 235, 235, 235, 235, 275, 275, 275, 275, 289, 289, 289, 289, 304, 304, 304, 304, 327, 327, 327, 327, 349, 349, 349, 349, 376, 376, 376, 376, 408, 408, 408, 408, 468, 468, 468, 468, 497, 497, 497, 497, 512, 512, 512, 512, 531, 531, 531, 531, 560, 560, 560, 560, 657, 657, 657, 657, 686, 686, 686, 686, 794, 794, 794, 794, 892, 892, 892, 892, 905, 905, 905, 905, 1012, 1012, 1012, 1012, 1044, 1044, 1044, 1044, 1119, 1119, 1119, 1119, 1326, 1326, 1326, 1326, 1439, 1439, 1439, 1439, 1459, 1459, 1459, 1459, 1648, 1648, 1648, 1648, 3032, 3032, 3032, 3032, 3122, 3122, 3122, 3122, 3129, 3129, 3129, 3129, 3373, 3373, 3373, 3373, 3654, 3654, 3654, 3654]}, "dispersion_cm-1": {"(ζ, 0, 0)": {"ζ = 0": [0, 0, 0, 62, 70, 85, 88, 91, 100, 100, 106, 107, 115, 117, 124, 124, 126, "…", 3399, 3648, 3648, 3653, 3665], "ζ = 1/4*": [33, 37, 50, 68, 72, 81, 82, 87, 95, 102, 108, 110, 113, 115, 124, "…", 3395, 3649, 3649, 3656, 3664], "ζ = 1/2": [49, 49, 61, 61, 75, 75, 85, 85, 101, 101, 108, 108, 116, 116, 129, 129, 134, 134, 144, 144, 153, 153, 154, 154, 160, 160, 175, 175, 181, 181, "…", 3129, 3129, 3363, 3363, 3387, 3387, 3650, 3650, 3661, 3661]}, "(0, ζ, 0)": {"ζ = 0": [0, 0, 0, 62, 70, 83, 85, 91, 100, 100, 106, 107, 115, 117, 122, 124, 126, "…", 3381, 3648, 3650, 3652, 3653], "ζ = 1/4*": [34, 43, 51, 60, 73, 79, 86, 87, 100, 102, 105, 110, 114, 115, 118, "…", 3380, 3649, 3650, 3652, 3652], "ζ = 1/2": [53, 53, 70, 70, 79, 79, 88, 88, 95, 95, 104, 104, 116, 116, 121, 121, 134, 134, 136, 136, 148, 148, 155, 155, 166, 166, 170, 170, 172, 172, "…", 3129, 3129, 3362, 3362, 3379, 3379, 3650, 3650, 3651, 3651]}, "(0, 0, ζ)": {"ζ = 0": [0, 0, 0, 62, 70, 83, 85, 91, 100, 100, 106, 107, 115, 117, 122, 124, 126, "…", 3378, 3648, 3648, 3652, 3655], "ζ = 1/4*": [30, 41, 46, 59, 70, 80, 86, 89, 100, 102, 102, 109, 111, 117, 118, "…", 3377, 3648, 3648, 3653, 3654], "ζ = 1/2": [50, 50, 67, 67, 76, 76, 87, 87, 92, 92, 109, 109, 112, 112, 124, 124, 135, 135, 146, 146, 150, 150, 151, 151, 162, 162, 171, 171, 172, 172, "…", 3130, 3130, 3368, 3368, 3375, 3375, 3648, 3648, 3653, 3653]}}, "density_of_states": {"bin_width_cm-1": 200, "percent_of_modes": [22, 19, 16, 7, 6, 8, 3, 5, 3, 0, 0, 0, 0, 0, 0, 8, 3, 0, 3]}, "mean_frequency_cm-1": 913, "mean_frequency_by_element_cm-1": {"Sc": 299, "H": 1621, "C": 708, "P": 609, "O": 464, "F": 294}, "debye_temperature_of_the_mean_frequency_K": 1752, "widest_gap_cm-1": 1376, "branch_groups": [{"branches": 40, "range_cm-1": [0, 248], "kinetic_energy_percent": {"O": 47, "F": 15, "Sc": 12, "C": 11}}, {"branches": 28, "range_cm-1": [256, 453], "kinetic_energy_percent": {"O": 40, "H": 22, "Sc": 19}}, {"branches": 20, "range_cm-1": [459, 568], "kinetic_energy_percent": {"O": 38, "H": 23, "F": 16, "P": 10}}, {"branches": 8, "range_cm-1": [645, 703], "kinetic_energy_percent": {"H": 90}}, {"branches": 4, "range_cm-1": [785, 804], "kinetic_energy_percent": {"C": 36, "P": 34, "O": 15, "H": 15}}, {"branches": 4, "range_cm-1": [889, 896], "kinetic_energy_percent": {"H": 66, "C": 22, "O": 10}}, {"branches": 4, "range_cm-1": [902, 909], "kinetic_energy_percent": {"H": 69, "C": 21}}, {"branches": 12, "range_cm-1": [1005, 1158], "kinetic_energy_percent": {"O": 64, "P": 33}}, {"branches": 4, "range_cm-1": [1322, 1331], "kinetic_energy_percent": {"H": 78, "C": 21}}, {"branches": 8, "range_cm-1": [1436, 1465], "kinetic_energy_percent": {"H": 96}}, {"branches": 4, "range_cm-1": [1645, 1655], "kinetic_energy_percent": {"H": 93}}, {"branches": 4, "range_cm-1": [3031, 3032], "kinetic_energy_percent": {"H": 97}}, {"branches": 4, "range_cm-1": [3122, 3122], "kinetic_energy_percent": {"H": 91}}, {"branches": 4, "range_cm-1": [3129, 3130], "kinetic_energy_percent": {"H": 91}}, {"branches": 4, "range_cm-1": [3361, 3399], "kinetic_energy_percent": {"H": 94}}, {"branches": 4, "range_cm-1": [3648, 3665], "kinetic_energy_percent": {"H": 94}}], "zero_point_energy_meV_per_atom": 169.8, "vibrational_free_energy_meV_per_atom": {"50 K": 170, "100 K": 168, "200 K": 162, "298 K": 150, "600 K": 89, "1000 K": -36}, "vibrational_entropy_J_per_K_mol_atoms": {"50 K": 1.0, "100 K": 3.6, "200 K": 9.1, "298 K": 13.7, "600 K": 24.7, "1000 K": 34.7}, "isochoric_heat_capacity_J_per_K_mol_atoms": {"50 K": 2.2, "100 K": 5.6, "200 K": 10.3, "298 K": 13.2, "600 K": 18.0, "1000 K": 20.7}, "isochoric_specific_heat_at_298_K_J_per_g_K": 0.978, "mean_on_site_force_constant_N_per_m": {"Sc": 300, "H": 239, "C": 779, "P": 952, "O": 398, "F": 125}, "rms_displacement_along_one_axis_at_298_K_Å": {"Sc": 0.086, "H": 0.214, "C": 0.145, "P": 0.098, "O": 0.13, "F": 0.12}, "rms_displacement_along_one_axis_at_0_K_Å": {"Sc": 0.043, "H": 0.153, "C": 0.076, "P": 0.046, "O": 0.069, "F": 0.066}, "rms_displacement_by_axis_at_298_K_Å": {"Sc": {"a": 0.081, "b": 0.09, "c": 0.087}, "H": {"a": 0.236, "b": 0.198, "c": 0.205}, "C": {"a": 0.172, "b": 0.119, "c": 0.139}, "P": {"a": 0.104, "b": 0.092, "c": 0.096}, "O": {"a": 0.139, "b": 0.129, "c": 0.123}, "F": {"a": 0.083, "b": 0.148, "c": 0.12}}}, "structure": {"cell": {"a": 7.41, "b": 8.061, "c": 8.557}, "sites": [["Sc", "4a", 0.1358, 0.2427, 0.482], ["H", "4a", 0.0311, 0.0176, 0.2425], ["H", "4a", 0.0548, 0.1864, 0.9329], ["H", "4a", 0.1823, 0.3161, 0.0606], ["H", "4a", 0.2131, 0.7789, 0.3965], ["H", "4a", 0.2413, 0.0343, 0.2175], ["C", "4a", 0.1628, 0.2782, 0.9393], ["P", "4a", 0.1098, 0.4554, 0.8235], ["O", "4a", 0.0631, 0.0356, 0.611], ["O", "4a", 0.0733, 0.4036, 0.6549], ["O", "4a", 0.1383, 0.0752, 0.2789], ["O", "4a", 0.2293, 0.4243, 0.3329], ["F", "4a", 0.121, 0.7819, 0.0873]], "relaxed_in": "r²SCAN+rVV10", "starting_structure": "a measured one from the Crystallography Open Database"}, "ground_state": {"method": "r²SCAN+rVV10", "program": "dft", "energy_above_hull_meV_per_atom": 32, "magnetic_order": "none"}, "notes_on_the_results": {"notes": ["The zone's boundary is listed only where a wave doubles the cell. The softest mode there has 49% of its kinetic energy on O, 17% on P, 15% on Sc and 10% on F."]}, "run_times": {"this_property": ["r²SCAN+rVV10 single point, 352 runs: from 10 s (52 atoms, 32 k-points) to 95 s (104 atoms, 16 k-points) on 16 vCPUs, summing to 4.1 h.", "r²SCAN DFPT permittivity and Born charges with their ground state (52 atoms, 3×3×3 k-mesh, further k-points of its own for the field's response): 43 s on 16 vCPUs (Intel Xeon).", "phonopy, phonon spectrum and thermal properties from given force constants (52 atoms): 29 s on 4 vCPUs (Intel Xeon).", "phonopy, phonon density of states from given force constants (52 atoms): 4 s on 4 vCPUs (Intel Xeon).", "phonopy, phonon dispersion from given force constants (52 atoms): 3 s on 4 vCPUs (Intel Xeon).", "Together these used 66 vCPU-hours."]}}